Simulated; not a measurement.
{"formula": "RbEuSiS4", "space_group": "P2_12_12_1", "property": "magnetic moments under pressure", "method": {"name": "r²SCAN+rVV10, from cells of slightly less and more volume with the shape and atoms relaxed, at 0 K", "program": "dft", "known_error": "In our tests of r²SCAN on three strongly magnetic metals, the net moment's fall with pressure was within 12% of the measured one in two of them, but three times too small in YFe₂, and in 29 crystals whose d ln m/d ln V was 1 or more, another meta-GGA found no magnetic order in half, and typically differed by a factor of two in the rest."}, "notes": ["The remaining notes are on the crystal's structure and ground state.", "r²SCAN can make the volume of a compound of divalent Eu 5% too small. It also binds trivalent Eu too weakly, by about 0.6 eV for each Eu atom beyond its usual error, in our test against measurement."], "caution": "The crystal's structure or ground state is in some doubt; see the notes after the results.", "structure": {"cell": {"a": 6.486, "b": 6.684, "c": 16.856}, "sites": [["Rb", "4a", 0.0253, 0.0064, 0.0329], ["Eu", "4a", 0.2122, 0.0327, 0.7764], ["Si", "4a", 0.2141, 0.5143, 0.1612], ["S", "4a", 0.0418, 0.0147, 0.4153], ["S", "4a", 0.0687, 0.2544, 0.6392], ["S", "4a", 0.1113, 0.7527, 0.6484], ["S", "4a", 0.1129, 0.5611, 0.2797]], "relaxed_in": "r²SCAN+rVV10", "starting_structure": "a calculated one from the Materials Project"}, "values": {"log_moment_slope_with_log_volume": 0.09, "hydrostatic_bulk_modulus_GPa": 24.2}, "ground_state": {"method": "r²SCAN+rVV10", "program": "dft", "energy_above_hull_meV_per_atom": 0, "magnetic_order": "ferromagnetic", "kind_of_order_is_decided_in_this_method": false}, "notes_on_the_results": {"notes": ["With 2% less and more volume (steps of 0.02 in ln V), and the shape and atoms relaxed, in the same magnetic order, the pressure changes by +0.51 and −0.46 GPa, which is a bulk modulus of 24.2 GPa. Each 1% of volume changes a by 0.31%, b by 0.32% and c by 0.37%.", "The integral of the spin density's size, which is 0.99 μB per atom, changes by −0.16% when squeezed and by +0.18% when stretched, so d ln m/d ln V is 0.09. The net moment doesn't change.", "The remaining notes are on the crystal's structure and ground state.", "Learned potentials relaxed some other structures of this formula and put them higher, and DFT didn't calculate them, so one may still be lower.", "Its Eu has a moment of about 6 μB, which marks it as trivalent, or nearly so. The real trivalent ion has no moment in its ground state, since its orbital moment, which is left out here, cancels its spin. r²SCAN+rVV10 also puts its one empty majority-spin 4f level at or just above the Fermi level, which closes any real gap or makes it far too narrow.", "The magnetic order is undecided, since the lowest states are too close to rank with confidence.", "r²SCAN puts europium's filled 4f states too high, which often closes a gap, and then makes its magnetic order unreliable. In that functional the crystal's electrons nearly fill whole bands, so the real one may well be a semiconductor.", "r²SCAN+rVV10 can choose the wrong magnetic order in a metal."]}, "run_times": {"this_property": ["r²SCAN+rVV10 relaxation in a fixed cell, 8 runs (28 atoms, 128 k-points, spin-polarised): from 2.5 min (3 steps) to 4.0 min (5 steps) on 16 vCPUs (AMD EPYC), summing to 26 min."]}}